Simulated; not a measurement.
{"formula": "Y3Zn4Al2", "space_group": "C2/m", "property": "optical response and colour of a metal", "method": {"name": "r²SCAN", "program": "dft", "known_error": "In our tests on 21 metals, its reflectance near 633 nm missed the measured one by 4 percentage points in the median, but by 19 to 28 in copper, TiN and AuAl₂, and in an earlier test by 38 in VN."}, "notes": ["The spectrum is that of independent particles, without local fields or spin–orbit coupling. The free electrons' damping isn't calculated, but taken as 0.1 eV. The transitions between bands are smeared by 0.1 eV, and their lifetimes, which would smooth peaks and dips, are left out.", "A reflectance is a flat surface's at normal incidence, and the colour is that of its mirror reflection in daylight. They and ε are means over polarisations. The film is free-standing and has that mean ε, and the sunlight is AM1.5G. The sphere is far smaller than the wavelength, and a value for a range is a mean over photon energy. The dip is the lowest clear local minimum from 390 to 750 nm, and its place is only rough.", "The lowest plasmon is taken as the first energy at which ε₁ rises through zero with an ε₂ under 2, or under 5 if that zero is sharp. The strongest peak of energy loss can lie far higher. Over 8 eV ε₁ often grazes zero, so the plasmon can be many eV wide, and another zero could have counted. Its energy hasn't been tested against measurement."], "values": {"unscreened_plasma_energy_of_free_electrons_eV": 3.97, "least_unscreened_plasma_energy_over_polarisations_eV": 3.73, "polarisation_of_plasmon_and_onset": "in the direction in which the crystal conducts best", "lowest_plasmon_eV": 13.95, "interband_onset_eV": null, "reflectance_percent": {"450 nm": 35, "550 nm": 43, "633 nm": 56, "650 nm": 57}, "permittivity_at_633_nm": {"ε1": -5.3, "ε2": 11}, "dip_in_reflectance": {"wavelength_nm": 460, "reflectance_percent": 35}, "interband_ε2": {"0.5 eV": 57, "0.75 eV": 31, "1 eV": 23, "1.25 eV": 27, "1.5 eV": 19, "2 eV": 10, "3 eV": 10, "5 eV": 8.4}, "plasmonic_quality_−ε1/ε2_at_633_nm": 0.47, "colour_CIELAB": {"L*": 73, "a*": 7, "b*": 11, "C*": 13}, "sunlight_absorbed_by_an_opaque_piece_percent": 43, "daylight_through_a_10_nm_film_percent": 44, "width_of_hyperbolic_range_eV": 0.0, "absorption_of_a_small_sphere_in_water_um2_per_um3": {"400 to 700 nm": 22, "700 to 1350 nm": 6.4}, "mean_interband_ε2_from_800_to_2500_nm": 29}, "structure": {"cell": {"a": 10.544, "b": 4.428, "c": 8.476, "beta": 111.82}, "sites": [["Y", "2a", 0, 0, 0], ["Y", "4i", 0.3383, 0, 0.3257], ["Zn", "4i", 0.0718, 0, 0.4066], ["Zn", "4i", 0.2833, 0, 0.9515], ["Al", "4i", 0.3795, 0, 0.7144]], "relaxed_in": "r²SCAN", "starting_structure": "a calculated one from the Alexandria database"}, "ground_state": {"method": "r²SCAN", "program": "dft", "energy_above_hull_meV_per_atom": 5, "magnetic_order": "none"}, "notes_on_the_results": {"notes": ["The free electrons' plasma energy is 3.97 eV (4.3 at 39° from a, 3.9 at 17° from c and 3.7 along b). The plasmon is given for light polarised in the direction in which the crystal conducts best. That polarisation's ε₁ first rises through zero at 2.77 eV, but with an ε₂ of 8.4 that is too damped to count as a plasmon. The lowest zero that is sharp, or has little loss, is the plasmon at 13.95 eV.", "Up to 8 eV, the mean ε₂ of the transitions between bands has a local peak of 14 at 4.1 eV. For light polarised in the direction in which the crystal conducts best, the ε₂ of the transitions between bands is already over 1 at 0.3 eV, the lowest energy that is looked at, so no onset is given. A clear window, in which it stays under 1 just above the plasmon, is looked for only where the plasmon lies under 5 eV.", "At 633 nm, depending on the polarisation, the reflectance runs from 53 to 60%, a contrast of 7 points.", "Between 0.5 and 5 eV, a small sphere of it in water absorbs with its most prominent peak at 2.20 eV, where its cross-section for each volume is 26 μm² per μm³ and ε is −1.2 + 7.0i for the polarisation that absorbs most. By 5 eV that cross-section has risen further, to 66. The sphere's plasmon needs ε₁ near −3.5 and a small ε₂.", "From 2.97 eV to 4.17 eV, ε₁ is negative for one polarisation and positive for another, and that is the widest of several such stretches. But to count as hyperbolic it has to be larger in size than ε₂ in both, and no such range is 0.05 eV wide. Within that stretch it comes nearest at 4.03 eV, where ε is −1.1 + 11i at 47° from a and 1.8 + 16i at 25° from c."]}, "run_times": {"this_property": ["r²SCAN single point with independent-particle optics (9 atoms, 375 k-points, 68 empty bands, k·p interpolation between the k-points): 7.1 min on 16 vCPUs (AMD EPYC)."]}}